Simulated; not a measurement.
{"formula": "LaFeAl4", "space_group": "P2_1/m", "property": "relaxed structure and formation energy", "method": {"name": "r²SCAN", "program": "dft", "known_error": "On magnetic metals in our tests, it missed measured formation enthalpies by 0.08 eV per atom and volumes by 2% on average. Its competing phases and elements may have used any of our builds. Put on one zero, their energies agreed within 0.13 meV per atom in nine of ten, but about one magnetic run in fifty ended in another state."}, "notes": ["A learned potential took the relaxation's first steps, and DFT finished it. No distortion of lower symmetry was looked for, except any that an order of spins or orbitals brings, so the crystal may be unstable against one.", "The hull is built from a list of measured and predicted phases of these elements, in the same method. Most of those were relaxed by a learned potential and then loosely by DFT, which in a few left the potential's cell as it was.", "In our tests the cohesive energies of 22 transition metals missed by 0.4 eV per atom on average, and a compound carries its elements' errors in proportion.", "The states at the Fermi level are averaged over about 0.1 eV.", "A label such as Al1 counts that element's sites, in the structure's order.", "The formation energy is relative to double hcp La, ferromagnetic bcc Fe and fcc Al.", "r²SCAN puts the magnetic metals Cr, Fe and Co too low in energy beside many of their compounds, so one that has been made can seem unstable, most of all where that element is among its competing phases. In our tests, the formation energies of CoSb, Co₂P, Zr₂Co, HfCo₂, FeGe, FeSi and Cr₃Si lay about 0.1 to 0.2 eV per atom above measured ones, but those of Pt's alloys with Cr or Fe (CrPt₃, FePt, FePt₃ and Fe₃Pt) lay about as far below.", "r²SCAN can give a metal moments that are too large, or that the real one lacks, and can choose the wrong order."], "structure": {"cell": {"a": 4.21, "b": 6.657, "c": 8.292, "beta": 103.54}, "sites": [["La", "2e", 0.3952, 0.25, 0.7689], ["Fe", "2e", 0.6927, 0.25, 0.453], ["Al", "2a", 0, 0, 0], ["Al", "2e", 0.5788, 0.25, 0.1607], ["Al", "4f", 0.1664, 0.0566, 0.3764]], "relaxed_in": "r²SCAN", "before_relaxation": {"source": "a guess, made by putting other elements into a known structure and scaling its cell", "space_group": "Cmcm", "cell": {"a": 4.173, "b": 15.828, "c": 6.764}, "sites": [["La", "4c", 0, 0.3825, 0.25], ["Fe", "4c", 0, 0.7263, 0.25], ["Al", "4a", 0, 0, 0], ["Al", "4c", 0, 0.5771, 0.25], ["Al", "8f", 0, 0.1895, 0.0533]]}}, "values": {"formation_energy_eV_per_atom": -0.312, "energy_above_hull_meV_per_atom": 97, "cohesive_energy_eV_per_atom": 4.14, "band_gap_eV": 0.0, "states_at_fermi_level_per_eV_per_atom": 0.38, "unenhanced_sommerfeld_coefficient_mJ_per_K2_per_mol_of_atoms": 0.9, "density_g_per_cm3": 4.45, "volume_Å3_per_atom": 18.83, "magnetic_order": "antiferromagnetic", "kind_of_order_is_decided_in_this_method": true, "net_moment_μB_per_formula_unit": 0.0, "dimensions_of_bonding": 3, "is_polar": false, "nearest_neighbours_Å": {"Fe–Al": 2.36, "Al–Al": 2.57, "La–Al": 3.14}, "neighbours": {"La": "13 Al at 3.14 to 3.42 Å and 2 Fe at 3.16 and 3.46 Å", "Fe": "7 Al at 2.36 to 2.58 Å and 2 La at 3.16 and 3.46 Å", "Al1": "6 Al (2 at 2.97, 2 at 2.99 and 2 at 3.06 Å) and 4 La (2 at 3.26 and 2 at 3.27 Å)", "Al2": "1 Fe at 2.36 Å, 8 Al at 2.97 to 3.05 Å and 3 La (1 at 3.16 and 2 at 3.38 Å) [distorted cuboctahedron]", "Al3": "3 Fe (1 at 2.47, 1 at 2.51 and 1 at 2.58 Å), 6 Al at 2.57 to 3.16 Å and 3 La (1 at 3.14, 1 at 3.17 and 1 at 3.42 Å)"}, "shortest_distances_of_other_pairs_Å": {"Fe–Fe": 3.86}, "lowest_mixture_of_other_formulas": [{"formula": "LaFe4Al8", "space_group": "I4/mmm", "share_of_atoms": 0.542, "formation_energy_eV_per_atom": -0.335, "structure_is_from": "the Materials Project"}, {"formula": "LaAl3", "space_group": "P6_3/mmc", "share_of_atoms": 0.333, "formation_energy_eV_per_atom": -0.481, "structure_is_from": "the Materials Project"}, {"formula": "LaAl2", "space_group": "Fd-3m", "share_of_atoms": 0.125, "formation_energy_eV_per_atom": -0.541, "structure_is_from": "the Materials Project"}], "energy_above_that_mixture_meV_per_atom": 97}, "notes_on_the_results": {"notes": ["The crystal's relaxation began in space group Cmcm with 12 atoms in the primitive cell, and didn't keep that symmetry.", "Another structure of this formula, one built by analogy with a form of LaCoAl₄, in space group Pmma, lies 68 meV per atom below the crystal. That structure has a formation energy of −0.381 eV per atom and 18.5 Å³ per atom, and is listed with 12 atoms in its primitive cell. On its own mesh of k-points, that structure's gap is zero in r²SCAN."]}, "run_times": {"relaxation_and_ground_state": ["The learned potential PET-OMat, first guess at the structure, which DFT may not use (12 atoms): 8 s on 4 vCPUs (AMD EPYC).", "r²SCAN single point, 2 runs (12 atoms): 8 s (200 k-points, light settings) and 12 s (48 k-points, spin-polarised) on 4 vCPUs (Intel Xeon).", "r²SCAN single point, 26 runs (spin-polarised): from 7 s (12 atoms, 200 k-points, light settings) to 91 s (24 atoms, 216 k-points) on 16 vCPUs, summing to 13 min.", "r²SCAN relaxation, 7 runs (spin-polarised): from 26 s (24 atoms, 90 k-points, 8 steps) to 4.7 min (24 atoms, 90 k-points, 7 steps) on 16 vCPUs, summing to 11 min.", "r²SCAN single point with band energies (24 atoms, 200 k-points, bands at 168 k-points, spin-polarised): 66 s on 16 vCPUs (Intel Xeon).", "Together these used 6.7 vCPU-hours."]}}